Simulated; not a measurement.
{"formula": "CaMgPt", "space_group": "Pnma", "property": "plasma frequency and Fermi velocity", "method": {"name": "r²SCAN", "program": "The DFT code and BoltzTraP2 26.3.1", "known_error": "In our tests on 28 metals, its plasma frequencies missed the measured ones by 13% in the median and were mostly too high, most of all in the magnets Fe and FeSn, at 1.7 and 2.6 times the measured."}, "notes": ["BoltzTraP2 interpolated the bands from 924 irreducible k-points. The sums over the Fermi surface are at 300 K, without spin–orbit coupling. The plasma frequency is Drude's, unscreened. All electrons are taken to have one mean free path λ, which isn't calculated. Correlations that make electrons heavier are left out."], "structure": {"cell": {"a": 7.278, "b": 4.26, "c": 8.371}, "sites": [["Ca", "4c", 0.0303, 0.25, 0.175], ["Mg", "4c", 0.1393, 0.25, 0.5629], ["Pt", "4c", 0.2709, 0.25, 0.8761]], "relaxed_in": "r²SCAN", "starting_structure": "a calculated one from the Materials Cloud three-dimensional crystals database, as copied in the data set Massive Atomic Diversity"}, "values": {"plasma_frequency_eV": 4.29, "rms_fermi_velocity_1e5_m_per_s": 6.77, "resistivity_times_mean_free_path_1e-16_ohm_m2": 19.2, "lowest_plasma_frequency_eV": 4.11, "highest_plasma_frequency_eV": 4.48, "resistivity_times_mean_free_path_along_best_axis_1e-16_ohm_m2": 17.0, "resistivity_times_mean_free_path_along_worst_axis_1e-16_ohm_m2": 21.0}, "ground_state": {"method": "r²SCAN", "program": "dft", "energy_above_hull_meV_per_atom": 0, "magnetic_order": "none"}, "notes_on_the_results": {"notes": ["The plasma frequency is 4.48 eV along b, 4.26 along a and 4.11 along c, with a root mean square of 4.29.", "The resistivity times λ is 17.0 × 10⁻¹⁶ Ω m² along b, 20.0 along a and 21.0 along c, with a harmonic mean of 19.2."]}, "run_times": {"this_property": ["r²SCAN single point with band energies, 7 runs (12 atoms, 168 k-points): from 10 s (bands at 69 k-points) to 26 s (bands at 924 k-points) on 16 vCPUs (AMD EPYC), summing to 2.0 min.", "BoltzTraP2, band interpolation and Boltzmann transport, 4 runs (12 atoms, 6 bands): from 4 s (150 irreducible k-points) to 8 s (924 irreducible k-points) on 4 vCPUs (AMD EPYC), summing to 22 s.", "Together these used 34 vCPU-minutes."]}}